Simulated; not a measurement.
{"formula": "NaCaVO4", "space_group": "Cmcm", "property": "spin–orbit splittings at the band edges", "method": {"name": "r²SCAN with spin–orbit coupling", "program": "dft", "known_error": "In our tests on 11 semiconductors with no atom heavier than tellurium, r²SCAN's split-off energies were typically 5% under the measured ones (in Carrier and Wei, arXiv:cond-mat/0403409), while its gaps are usually too narrow, and its spin splittings have had only one test against measurement (Sakano et al., arXiv:1205.3005)."}, "notes": ["The bands, and so the gap, were made self-consistent with spin–orbit coupling, with no atom moved.", "The crystal has an inversion, which with time reversal keeps every level twofold, so no band's spins are split.", "Coordinates of k are in the reciprocal axes of the conventional cell.", "The remaining notes are on the crystal's structure and ground state.", "In a chromate or an alkali metal's vanadate, the gap in r²SCAN can be too wide, as four were by 15 to 23% in our tests."], "caution": "The crystal's structure or ground state is in some doubt; see the notes after the results.", "values": {"r²SCAN_gap_without_the_coupling_eV": 4.14, "r²SCAN_gap_with_the_coupling_eV": 4.14, "valence_top_at": "zone-boundary point k = (0, 1, 0)", "conduction_bottom_at": "zone-boundary point k = (0, 1, 0)", "valence_spin_splitting_meV": 0, "valence_spin_splitting_coefficient_α_eV_Å": 0, "conduction_spin_splitting_meV": 0, "conduction_spin_splitting_coefficient_α_eV_Å": 0}, "structure": {"cell": {"a": 5.917, "b": 9.263, "c": 7.081}, "sites": [["Na", "4a", 0, 0, 0], ["Ca", "4c", 0, 0.3192, 0.25], ["V", "4c", 0, 0.6453, 0.25], ["O", "8f", 0, 0.2477, 0.5549], ["O", "8g", 0.228, 0.531, 0.25]], "relaxed_in": "r²SCAN", "starting_structure": "a calculated one from the Materials Project"}, "ground_state": {"method": "r²SCAN", "program": "dft", "energy_above_hull_meV_per_atom": 92, "magnetic_order": "none"}, "notes_on_the_results": {"notes": ["Without the coupling, neither edge is a threefold level that lies clear of the other bands, so no split-off energy is given.", "The remaining notes are on the crystal's structure and ground state.", "The crystal lies 92 meV per atom above another structure of this formula, one built by analogy with a form of NaCaAsO₄, in space group Pnma."]}, "run_times": {"this_property": ["r²SCAN+SOC single point with band energies (14 atoms, 48 k-points, with a search for the band edges over many further k-points): 10 s on 16 vCPUs (AMD EPYC)."]}}